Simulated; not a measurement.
{"formula": "AgCrP2S6", "space_group": "P2/c", "property": "Raman spectrum", "method": {"name": "harmonic modes at Γ, from force constants by displacements in r²SCAN+rVV10, and Raman tensors by perturbation theory in PBEsol, with Placzek's formula for a powder's areas at 532 nm and 300 K, off resonance", "program": "The DFT code, with our own scripts for the modes, their symmetries and their areas", "known_error": "In our tests on 11 magnets with a gap, ten of them with a U, half of 62 measured Raman lines were met within 1.2%, and nine in ten within 3.8%."}, "notes": ["Strongest means of largest area. Widths aren't calculated, and a narrow line may stand taller.", "At third order the DFT code takes a magnet only in a GGA without a U, whose gap is usually far too narrow, and the response may then be several times too large. So the lines' areas, the permittivity and any longitudinal frequency are unsettled, and nothing that rests on them counts as a value.", "Only a few kinds of bond are examined in naming a mode's motion, so it may also stretch others.", "Scattering by magnons is left out.", "The remaining notes are on the crystal's structure and ground state.", "Without a U, the gap in r²SCAN+rVV10 of a compound with moments on an open d shell can be several times too narrow.", "r²SCAN+rVV10 can choose the wrong magnetic order, or give one to a crystal that really has none."], "caution": "Some of these results are doubtful; see the notes after them.", "structure": {"cell": {"a": 6.763, "b": 10.6, "c": 5.877, "beta": 105.81}, "sites": [["Ag", "2e", 0, 0.0626, 0.25], ["Cr", "2e", 0, 0.4217, 0.25], ["P", "4g", 0.1695, 0.2536, 0.797], ["S", "4g", 0.2282, 0.4232, 0.9913], ["S", "4g", 0.2375, 0.2696, 0.4824], ["S", "4g", 0.2847, 0.1033, 0.9817]], "relaxed_in": "r²SCAN+rVV10", "starting_structure": "a measured one from the Crystallography Open Database"}, "values": {"lines_allowed_by_symmetry": 30, "strongest_line_cm-1": null, "strongest_line_percent_of_area": null, "strongest_line_efficiency_1e-9_per_cm_per_sr": null, "total_efficiency_1e-9_per_cm_per_sr": null, "lines": [{"frequency_cm-1": 30, "symmetry": "Bg", "area_percent_of_strongest": null, "kinetic_energy_and_motion": "Ag 67%, S 25%"}, {"frequency_cm-1": 38, "symmetry": "Bg", "area_percent_of_strongest": null, "kinetic_energy_and_motion": "Ag 87%"}, {"frequency_cm-1": 56, "symmetry": "Ag", "area_percent_of_strongest": null, "kinetic_energy_and_motion": "Ag 93%"}, {"frequency_cm-1": 74, "symmetry": "Bg", "area_percent_of_strongest": null, "kinetic_energy_and_motion": "S 47%, Ag 31%, P 18%"}, {"frequency_cm-1": 99, "symmetry": "Bg", "area_percent_of_strongest": null, "kinetic_energy_and_motion": "S 58%, P 23%; shifts PS₃ groups"}, {"frequency_cm-1": 111, "symmetry": "Ag", "area_percent_of_strongest": null, "kinetic_energy_and_motion": "S 88%; shifts PS₃ groups"}, {"frequency_cm-1": 145, "symmetry": "Bg", "area_percent_of_strongest": null, "kinetic_energy_and_motion": "S 63%, Cr 33%; turns PS₃ groups"}, {"frequency_cm-1": 156, "symmetry": "Ag", "area_percent_of_strongest": null, "kinetic_energy_and_motion": "S 71%, Cr 20%"}, {"frequency_cm-1": 157, "symmetry": "Bg", "area_percent_of_strongest": null, "kinetic_energy_and_motion": "S 80%, P 18%; turns PS₃ groups"}, {"frequency_cm-1": 162, "symmetry": "Ag", "area_percent_of_strongest": null, "kinetic_energy_and_motion": "S 68%, P 28%"}, {"frequency_cm-1": 168, "symmetry": "Bg", "area_percent_of_strongest": null, "kinetic_energy_and_motion": "S 80%"}, {"frequency_cm-1": 190, "symmetry": "Bg", "area_percent_of_strongest": null, "kinetic_energy_and_motion": "S 65%, Cr 31%"}, {"frequency_cm-1": 199, "symmetry": "Ag", "area_percent_of_strongest": null, "kinetic_energy_and_motion": "S 71%, Cr 27%"}, {"frequency_cm-1": 204, "symmetry": "Ag", "area_percent_of_strongest": null, "kinetic_energy_and_motion": "S 93%; turns PS₃ groups"}, {"frequency_cm-1": 212, "symmetry": "Bg", "area_percent_of_strongest": null, "kinetic_energy_and_motion": "S 51%, Cr 28%, P 20%"}, {"frequency_cm-1": 221, "symmetry": "Ag", "area_percent_of_strongest": null, "kinetic_energy_and_motion": "S 73%, P 21%"}, {"frequency_cm-1": 230, "symmetry": "Bg", "area_percent_of_strongest": null, "kinetic_energy_and_motion": "S 57%, P 27%, Cr 15%"}, {"frequency_cm-1": 267, "symmetry": "Ag", "area_percent_of_strongest": null, "kinetic_energy_and_motion": "S 96%; shifts PS₃ groups"}, {"frequency_cm-1": 290, "symmetry": "Ag", "area_percent_of_strongest": null, "kinetic_energy_and_motion": "S 90%; bends PS₃ groups"}, {"frequency_cm-1": 290, "symmetry": "Bg", "area_percent_of_strongest": null, "kinetic_energy_and_motion": "S 85%; bends PS₃ groups"}, {"frequency_cm-1": 306, "symmetry": "Bg", "area_percent_of_strongest": null, "kinetic_energy_and_motion": "S 65%, Cr 24%"}, {"frequency_cm-1": 308, "symmetry": "Ag", "area_percent_of_strongest": null, "kinetic_energy_and_motion": "S 62%, Cr 37%"}, {"frequency_cm-1": 323, "symmetry": "Bg", "area_percent_of_strongest": null, "kinetic_energy_and_motion": "S 59%, Cr 40%"}, {"frequency_cm-1": 373, "symmetry": "Ag", "area_percent_of_strongest": null, "kinetic_energy_and_motion": "S 82%, P 17%"}, {"frequency_cm-1": 424, "symmetry": "Bg", "area_percent_of_strongest": null, "kinetic_energy_and_motion": "S 68%, P 31%; stretches P–S"}, {"frequency_cm-1": 504, "symmetry": "Ag", "area_percent_of_strongest": null, "kinetic_energy_and_motion": "P 67%, S 32%; stretches P–S antisymmetrically"}, {"frequency_cm-1": 533, "symmetry": "Bg", "area_percent_of_strongest": null, "kinetic_energy_and_motion": "P 54%, S 45%; stretches P–S antisymmetrically"}, {"frequency_cm-1": 565, "symmetry": "Ag", "area_percent_of_strongest": null, "kinetic_energy_and_motion": "P 70%, S 30%; stretches P–S"}, {"frequency_cm-1": 628, "symmetry": "Bg", "area_percent_of_strongest": null, "kinetic_energy_and_motion": "P 60%, S 40%; stretches P–S antisymmetrically"}, {"frequency_cm-1": 659, "symmetry": "Ag", "area_percent_of_strongest": null, "kinetic_energy_and_motion": "P 62%, S 38%; stretches P–S antisymmetrically"}], "optical_modes_by_where_symmetry_allows_them": {"Raman": "14Ag + 16Bg", "infrared": "13Au + 14Bu"}, "mean_electronic_permittivity_in_PBEsol": null}, "ground_state": {"method": "r²SCAN+rVV10", "program": "dft", "energy_above_hull_meV_per_atom": 0, "magnetic_order": "antiferromagnetic"}, "notes_on_the_results": {"notes": ["Its lines under 50 cm⁻¹ aren't counted among the strongest, in the shares or in the efficiencies. They lie close to the laser's own line, and their areas go nearly as the inverse square of an unsure frequency. As calculated, and in percent of the strongest line above 50 cm⁻¹, those areas are 7 at 30 and 12 at 38 cm⁻¹.", "This crystal's measured lines, matched by symmetry and order, are from Auti et al. (arXiv:2505.12324; at 300 K).", "By the unsettled areas, the line of largest area above 50 cm⁻¹, at 659 cm⁻¹ and of symmetry Ag, has an efficiency of 8265 × 10⁻⁹ per cm and steradian, and 20% of the area of all the lines above 50 cm⁻¹. Together, they have 41282 × 10⁻⁹ per cm and steradian.", "The line at 199 cm⁻¹ is 67% as strong as the strongest, so the calculation's error could make them change places.", "In the vibration at 659 cm⁻¹, with the largest move of an atom taken as 0.1 Å, the first-order changes of length include −0.04 to +0.17 Å for P–S (1.97 to 2.11 Å long, and changing most at 1.97) and −0.10 Å for P–P (2.21 Å long).", "For the three strongest lines above 50 cm⁻¹ by the unsettled areas, the sites with at least 15% of the kinetic energy are: P (62%) and S3 (37%) in the Ag line at 659 cm⁻¹; S2 (44%), Cr (27%) and S3 (18%) in the Ag line at 199 cm⁻¹; Ag (93%) in the Ag line at 56 cm⁻¹. An element's sites are numbered in the structure's order.", "With a least direct gap of only 1.21 eV in PBEsol, the Raman strengths are rough, and in our test a gap of 1.2 eV gave ZnO the wrong strongest line. They grow fast as a gap narrows, so any error in the gap shows in them, and a laser of 2.33 eV that is near the real gap, or above it, gives other strengths, by resonance.", "A separate calculation of its harmonic spectrum, by frozen waves, found no imaginary mode at its own wavevectors."]}, "run_times": {"this_property": ["r²SCAN+rVV10 finite-difference Γ-point phonons with their ground state (40 atoms, 20 k-points, spin-polarised): 83 min on 16 vCPUs (AMD EPYC).", "PBEsol single point (40 atoms, 12 k-points, spin-polarised): 29 s on 4 vCPUs (Intel Xeon).", "PBEsol single point (40 atoms, 48 k-points, spin-polarised): 22 s on 16 vCPUs (Intel Xeon).", "PBEsol DFPT Raman tensors and χ⁽²⁾ with their ground state (40 atoms, 12 k-points, 96-point k-mesh for the field's response in a reduced basis, spin-polarised): 3.7 h on 32 vCPUs (Intel Xeon).", "PBEsol single point with band energies, 3 runs (40 atoms, 48 k-points, spin-polarised): from 49 s (bands at 52 k-points) to 1.7 min (bands at 53 k-points) on 16 vCPUs, summing to 3.5 min.", "Together these used 142 vCPU-hours."]}}